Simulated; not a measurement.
{"formula": "ZnGa2SiAs4", "space_group": "I-42m", "property": "point defect", "of": {"defect": "Sn on Ga's site"}, "method": {"name": "HSE06 supercell at one k-point, with the atoms held where r²SCAN left them after a search in PBEsol, and corrected for its size", "program": "VASP 6.6.1, with our DFT code for the band gap and the permittivities, and pydefect 0.10.1 for the correction", "known_error": "Twenty donors' levels were 0.13 eV from measured ones on average, but the eight deeper than 0.1 eV were 0.3 off and the worst 1.2."}, "notes": ["Charges from +1 to −1 were calculated, in a supercell of 48 atoms whose images lie 10.5 Å apart. There, at one mean-value k-point, away from Γ, VASP relaxed nine defect structures with PBEsol, and then, with r²SCAN, the best at each charge that the defect held. A relaxation stops, often at its first step in the second functional, once it is predicted to gain under 4 meV more in the first or 8 meV in the second, and that gain is counted. One that runs out of steps may have up to 50 meV left. The size correction (after Kumagai and Oba) uses a static permittivity of 13.1.", "Only the nearest neighbours are listed, so longer bonds may be left out.", "A shallow level's depth isn't the hybrid's own, since the model takes its mass and permittivity from the study in r²SCAN.", "The remaining notes are on the crystal's structure and ground state.", "The gap in r²SCAN is typically 20 to 30% too narrow, by our tests."], "values": {"host_band_gap_eV": 1.68, "stable_charges": [1, 0], "transition_levels": [{"charges": "+1/0", "above_valence_band_eV": 1.68, "below_conduction_band_eV": 0.0, "kind": "shallow donor"}]}, "structure": {"cell": {"a": 5.637, "c": 11.126}, "sites": [["Zn", "2a", 0, 0, 0], ["Ga", "4d", 0, 0.5, 0.25], ["Si", "2b", 0, 0, 0.5], ["As", "8i", 0.2435, 0.2435, 0.3781]], "relaxed_in": "r²SCAN", "starting_structure": "a calculated one from the Alexandria database"}, "ground_state": {"method": "r²SCAN", "program": "our DFT code", "energy_above_hull_meV_per_atom": 1, "magnetic_order": "none"}, "notes_on_the_results": {"notes": ["VASP then ran HSE06 on three of the defect's structures and on the perfect cell, with the atoms held. Those are the states that were stable in r²SCAN or might become so, and the hybrid hasn't tested any other charge. The valence-band top is the perfect cell's highest level, moved by r²SCAN's step from its k-point to the true top, and the gap of 1.7 eV is HSE06's by our DFT code.", "As the Fermi level rises through the gap, the defect's charge goes from +1 to 0. (+1/0) is shallow: no deeper state of its electron was found, and a hydrogen-like model with a calculated band mass of 0.1 free-electron masses binds it by under 0.01 eV. No negative state was found to be stable in the gap (though the crossing (+1/−1) lies only 0.17 eV inside the conduction band).", "Counting from the valence-band top, the study from r²SCAN's energies, in the same gap, has (+1/0) at 1.66 eV.", "At a charge of +1, it has 4 As at 2.60 Å, where Ga had 4 As at 2.45 Å."]}, "run_times": {"this_property": ["Our DFT code, r²SCAN single point (8 atoms, 75 k-points): 11 s on 4 vCPUs (AMD EPYC).", "Our DFT code, HSE06 single point with band energies (8 atoms, 5×5×5 k-mesh, bands at 3 k-points): 82 s on 16 vCPUs (AMD EPYC).", "Our DFT code, r²SCAN single point with band energies (8 atoms, 5×5×5 k-mesh, bands at 4 k-points): 11 s on 4 vCPUs (AMD EPYC).", "Our DFT code, r²SCAN DFPT Γ-point phonons, permittivity and Born charges with their ground state (8 atoms, 147 k-points, 8×8×8 k-mesh for the density and further k-points of its own for the field's response): 42 s on 16 vCPUs (AMD EPYC).", "pydefect, finite-size charge corrections, 14 runs: 2 to 13 s each on 4 vCPUs, summing to 54 s.", "Its runs, timed or not, include those on the perfect crystal, and the semilocal search for the defect's structures."]}}